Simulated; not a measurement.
{"formula": "ZrNiBi", "space_group": "F-43m", "property": "shifts of the vibrations at Γ with pressure", "method": {"name": "harmonic modes at Γ, from force constants by perturbation theory in r²SCAN, in cells with 2% less and more volume, with the shape and atoms relaxed", "program": "The DFT code, with our own scripts for the modes and their slopes", "known_error": "In our only test on a metal, Sb, the slope was nearly twice the measured one, while in 14 insulators without moments, half of 62 measured slopes, all under 10 cm⁻¹ per GPa, were met within 0.4."}, "notes": ["A Grüneisen parameter is −d ln ν/d ln V, and a slope is that times the frequency over the bulk modulus, both at zero pressure and 0 K.", "In our tests, two codes' Grüneisen parameters differed by up to 0.15 for lines above 170 cm⁻¹, and mostly by up to 0.4 for those from 90 to 150, and none under 90 was compared. For a line near 90 cm⁻¹ that pressure softens fast, they were −5.9 and −4.4.", "In our tests on 20 non-magnetic metals in r²SCAN, 1.5 times the k-points along each axis changed the highest line's Grüneisen parameter by 3% or less in 18, and by 10 and 14% in the other two.", "The k-points can move a metal's low modes far: in our tests a denser mesh raised one by half in one metal, and made a large imaginary one real in another.", "The vibrations are calculated without spin–orbit coupling, which can shift them with such heavy atoms.", "The remaining notes are on the crystal's structure and ground state.", "A real form can lie above another if it is made at high pressure or temperature. DFT can also misrank two forms, as r²SCAN puts rutile above anatase, and hcp Co above bcc."], "caution": "Some of these results are doubtful; see the notes after them.", "values": {"highest_mode_slope_cm-1_per_GPa": 3.5, "highest_mode_gruneisen_parameter": 2.15, "least_gruneisen_parameter_of_modes_from_50_cm-1": 2.0, "modes": [{"frequency_cm-1": 157, "symmetry": "T2", "allowed_in": "Raman and infrared", "gruneisen_parameter": 2.0, "slope_cm-1_per_GPa": 2.8, "kinetic_energy_and_motion": "Bi 42%, Zr 32%, Ni 27%"}, {"frequency_cm-1": 187, "symmetry": "T2", "allowed_in": "Raman and infrared", "gruneisen_parameter": 2.15, "slope_cm-1_per_GPa": 3.5, "kinetic_energy_and_motion": "Ni 57%, Zr 43%"}], "bulk_modulus_GPa": 114}, "structure": {"cell": {"a": 6.24}, "sites": [["Zr", "4a", 0, 0, 0], ["Ni", "4c", 0.25, 0.25, 0.25], ["Bi", "4b", 0.5, 0.5, 0.5]], "relaxed_in": "r²SCAN", "starting_structure": "a calculated one from the Materials Project"}, "ground_state": {"method": "r²SCAN", "program": "dft", "energy_above_hull_meV_per_atom": 88, "magnetic_order": "none"}, "notes_on_the_results": {"notes": ["If it's really a metal, free electrons largely hide the infrared lines.", "A separate calculation of its harmonic spectrum, by frozen waves, found no imaginary mode at its own wavevectors.", "The remaining notes are on the crystal's structure and ground state.", "Another structure of this formula, one from Alexandria in space group Pmma, lies 43 meV per atom below the crystal."]}, "run_times": {"this_property": ["r²SCAN relaxation in a fixed cell, 3 runs (3 atoms, 15×15×15 k-mesh, 1 step): 11 to 12 s each on 4 vCPUs (AMD EPYC), summing to 34 s.", "r²SCAN DFPT Γ-point phonons with their ground state, 3 runs (3 atoms, 15×15×15 k-mesh): 92 s to 2.2 min each on 16 vCPUs (AMD EPYC), summing to 5.4 min.", "Together these used 89 vCPU-minutes."]}}